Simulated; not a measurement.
{"formula": "PtCu14Zn", "space_group": "Amm2", "property": "relaxed structure and formation energy", "method": {"name": "r²SCAN", "program": "dft", "known_error": "On alloys and other crystals with few anions or none in our tests, it missed measured formation enthalpies by 0.05 eV per atom and volumes by 1.5% on average. Its competing phases and elements may have used any of our builds. Put on one zero, their energies agreed within 0.13 meV per atom in nine of ten, but about one magnetic run in fifty ended in another state."}, "notes": ["A learned potential took the relaxation's first steps, and DFT finished it. No distortion of lower symmetry was looked for, except any that an order of spins or orbitals brings, so the crystal may be unstable against one.", "The values with spin–orbit coupling rest on a further run, with no atom moved. All the others leave it out.", "The hull is built from a list of measured and predicted phases of these elements, in the same method. Most of those were relaxed by a learned potential and then loosely by DFT, which in a few left the potential's cell as it was.", "In our tests the cohesive energies of 22 transition metals missed by 0.4 eV per atom on average, and a compound carries its elements' errors in proportion.", "The states at the Fermi level are averaged over about 0.1 eV.", "A label such as Cu1 counts that element's sites, in the structure's order.", "The formation energy is relative to fcc Pt, fcc Cu and hcp Zn.", "Our list of phases has no other structure of this formula, so none was compared."], "values": {"formation_energy_eV_per_atom": -0.061, "energy_above_hull_meV_per_atom": 22, "cohesive_energy_eV_per_atom": 3.92, "band_gap_eV": 0.0, "states_at_fermi_level_per_eV_per_atom": 0.26, "unenhanced_sommerfeld_coefficient_mJ_per_K2_per_mol_of_atoms": 0.6, "density_g_per_cm3": 10.06, "volume_Å3_per_atom": 11.86, "magnetic_order": "none", "formation_energy_with_spin_orbit_eV_per_atom": -0.059, "band_gap_with_spin_orbit_eV": 0.0, "states_at_fermi_level_with_spin_orbit_per_eV_per_atom": 0.25, "dimensions_of_bonding": 3, "is_polar": true, "nearest_neighbours_Å": {"Cu–Cu": 2.51, "Pt–Zn": 2.54}, "neighbours": {"Pt": "2 Zn at 2.54 Å and 10 Cu (4 at 2.56, 2 at 2.61 and 4 at 2.62 Å) [anticuboctahedron]", "Cu1, Cu2 and Cu6": "12 Cu at 2.51 to 2.58 Å [anticuboctahedron]", "Cu3": "11 Cu at 2.54 to 2.58 Å and 1 Zn at 2.58 Å [cuboctahedron]", "Cu4": "11 Cu at 2.51 to 2.60 Å and 1 Pt at 2.61 Å [cuboctahedron]", "Cu5": "8 Cu at 2.54 to 2.60 Å, 2 Zn at 2.56 Å and 2 Pt at 2.56 Å [anticuboctahedron]", "Cu7": "10 Cu at 2.51 to 2.60 Å, 1 Zn at 2.61 Å and 1 Pt at 2.62 Å [cuboctahedron]", "Zn": "2 Pt at 2.54 Å and 10 Cu (4 at 2.56, 2 at 2.58 and 4 at 2.61 Å) [anticuboctahedron]"}, "lowest_mixture_of_other_formulas": [{"formula": "Cu", "share_of_atoms": 0.75}, {"formula": "PtCu2Zn", "space_group": "P4/mmm", "share_of_atoms": 0.25, "formation_energy_eV_per_atom": -0.333, "structure_is_by_analogy": true}], "energy_above_that_mixture_meV_per_atom": 22}, "structure": {"cell": {"a": 8.392, "b": 5.087, "c": 8.89}, "sites": [["Pt", "2a", 0, 0, 0], ["Cu", "2b", 0.5, 0, 0.1708], ["Cu", "2b", 0.5, 0, 0.6692], ["Cu", "4c", 0.252, 0, 0.3341], ["Cu", "4c", 0.2558, 0, 0.833], ["Cu", "4d", 0, 0.2497, 0.2501], ["Cu", "4e", 0.5, 0.2485, 0.4191], ["Cu", "8f", 0.2568, 0.2488, 0.5858], ["Zn", "2a", 0, 0, 0.5005]], "relaxed_in": "r²SCAN", "before_relaxation": {"source": "a calculated one from the Alexandria database", "space_group": "Amm2", "cell": {"a": 8.462, "b": 5.187, "c": 9.009}, "sites": [["Pt", "2a", 0, 0, 0], ["Cu", "2b", 0.5, 0, 0.1689], ["Cu", "2b", 0.5, 0, 0.6677], ["Cu", "4c", 0.2526, 0, 0.3332], ["Cu", "4c", 0.2551, 0, 0.8322], ["Cu", "4d", 0, 0.2497, 0.2501], ["Cu", "4e", 0.5, 0.2489, 0.4175], ["Cu", "8f", 0.2564, 0.2485, 0.5852], ["Zn", "2a", 0, 0, 0.5002]]}}, "notes_on_the_results": {"notes": ["The relaxed crystal is itself among the listed phases, one from Alexandria.", "No lower state came from starting with parallel spins."]}, "run_times": {"relaxation_and_ground_state": ["The learned potential PET-MAD, first guess at the structure, which DFT may not use (16 atoms): 15 s on 4 vCPUs (AMD EPYC).", "r²SCAN single point, 2 runs (16 atoms): 27 s (48 k-points, spin-polarised) and 34 s (180 k-points, light settings) on 4 vCPUs (Intel Xeon).", "r²SCAN single point, 3 runs (16 atoms): from 18 s (180 k-points, spin-polarised, light settings) to 51 s (1,200 k-points) on 16 vCPUs (Intel Xeon), summing to 94 s.", "r²SCAN relaxation, 2 runs (16 atoms): 31 s (240 k-points, 4 steps) and 49 s (1,200 k-points, 5 steps) on 16 vCPUs.", "r²SCAN single point with band energies (16 atoms, 256 k-points, bands at 222 k-points): 27 s on 16 vCPUs (AMD EPYC).", "r²SCAN single point with density of states (16 atoms, 108 k-points, 864-point k-mesh for the density of states): 22 s on 16 vCPUs (AMD EPYC).", "r²SCAN+SOC single point with density of states (16 atoms, 108 k-points, 864-point k-mesh for the density of states): 87 s on 16 vCPUs (AMD EPYC).", "Together these used 88 vCPU-minutes."]}}